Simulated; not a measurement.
{"formula": "Hg4NiF10", "space_group": "C2/m", "property": "electric field gradients and quadrupole couplings", "method": {"name": "r²SCAN+U (U = 2.4 eV on Ni)", "program": "our DFT code", "known_error": "These runs use our DFT code's usual PAW data, as the ground state did."}, "notes": ["The gradients are for atoms at rest. Vzz is the tensor's principal value of largest size. A coupling is the size of eQVzz/h, for the isotope's tabulated quadrupole moment Q (Stone, IAEA, INDC(NDS)-0833, 2021). A site's number counts its element's sites in the structure's order.", "Spin–orbit coupling is left out, which can move the gradients at and beside Hg. In our tests it moved some heavy elements' by next to nothing, and Bi's in Bi₂Se₃ by over half.", "The gradients are those of the magnetic state, whose order, uneven filling of the orbitals or slight distortion can give a site a gradient or an asymmetry that the structure's symmetry forbids. Where it makes a site's atoms differ, the largest is given. An NQR line leaves out the hyperfine field of that order, which would split it.", "The remaining notes are on the crystal's structure and ground state.", "In our tests on five chlorides and bromides, the gap in r²SCAN with a U was up to 1.5 eV too narrow. We have tested no fluoride, whose gap may be several eV too narrow.", "r²SCAN+U can choose the wrong magnetic order, or give one to a crystal that really has none."], "values": {"sites": {"Hg1": {"Vzz_1e21_V_per_m2": -11.1, "asymmetry": 0.3, "Vzz_axis": "towards a neighbouring F", "isotope": "201Hg", "quadrupole_coupling_size_MHz": 104, "highest_NQR_line_MHz": 52.7}, "Hg2": {"Vzz_1e21_V_per_m2": -9.28, "asymmetry": 0.78, "Vzz_axis": "at 31° to its shortest bond (to F)", "isotope": "201Hg", "quadrupole_coupling_size_MHz": 86.8, "highest_NQR_line_MHz": 47.6}, "Ni": {"Vzz_1e21_V_per_m2": 8.43, "asymmetry": 0.65, "isotope": "61Ni", "quadrupole_coupling_size_MHz": 33.0, "highest_NQR_line_MHz": 17.6}, "F1": {"Vzz_1e21_V_per_m2": 3.59, "asymmetry": 0.3}, "F2": {"Vzz_1e21_V_per_m2": 2.83, "asymmetry": 0.0}, "F3": {"Vzz_1e21_V_per_m2": 1.87, "asymmetry": 0.2}, "F4": {"Vzz_1e21_V_per_m2": -5.6, "asymmetry": 0.42}, "F5": {"Vzz_1e21_V_per_m2": 2.79, "asymmetry": 0.28}}}, "structure": {"cell": {"a": 6.444, "b": 4.1, "c": 15.675, "beta": 100.68}, "sites": [["Hg", "4i", 0.2029, 0, 0.6054], ["Hg", "4i", 0.3889, 0, 0.185], ["Ni", "2a", 0, 0, 0], ["F", "4i", 0.0266, 0, 0.1279], ["F", "4i", 0.1511, 0, 0.4477], ["F", "4i", 0.2529, 0, 0.7617], ["F", "4i", 0.3288, 0, 0.0356], ["F", "4i", 0.4429, 0, 0.3411]], "relaxed_in": "r²SCAN+U (U = 2.4 eV on Ni)", "starting_structure": "a calculated one from the Alexandria database"}, "ground_state": {"method": "r²SCAN+U", "program": "our DFT code", "energy_above_hull_meV_per_atom": 62, "magnetic_order": "antiferromagnetic"}, "notes_on_the_results": {"notes": ["The gradient at Ni is less sure than the known error says. In our repeats of gradients over 0.3 × 10²¹ V/m² that passed our other checks, our DFT code's and VASP's sizes differed by over a quarter at 17 of 48 sites of Ni, against 4% of the sites of most other elements.", "We haven't compared a gradient at Hg1 and Hg2 with measurement, so the known error doesn't cover it."]}, "run_times": {"this_property": ["Our DFT code, r²SCAN+U single point with electric field gradients (30 atoms, 100 k-points, spin-polarised): 1.7 min on 16 vCPUs (Intel Xeon)."]}}